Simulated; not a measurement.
{"material": "amorphous SiO₂/largely crystalline HfO₂ with an oxide layer of 50% Mg and 50% V, at 3.6×10¹⁴ cations/cm²", "family": "thinner and thicker dipole layers between amorphous silica and largely crystalline hafnia", "design": {"dopant": "V", "codopant": "Mg", "share": 50, "cations": 4}, "added_cations_1e14_per_cm2": {"Mg": 1.81, "V": 1.81}, "method": "Learned potentials made this structure. NEP89 quenched the two films, and PET-MAD relaxed them, and then, with every mass set to 25 u, melted the middle of the stack at 5000 K, held it at 3200 K for 4.5 ps, cooled it to 1400 K in 9 ps and then to 100 K, and relaxed it. r²SCAN at 500 eV (PAW, Γ point, dipole correction) then relaxed it for up to 12 steps, towards 0.12 eV/Å. Atoms tagged 0 stayed where the potentials put them, and those tagged 2 moved as one body. The undoped stacks' and crystalline oxides' values were calculated beforehand in the DFT code, with the same PAW files. A threshold shift is the vacuum step of a blank, which is the same stack with a layer of HfO₂, less this stack's. The blank's layer has as many cations as this one. What HSE06 adds to the blank is taken from a blank with eight. No cell was tested for whether bonds still join the silica to the hafnia.", "check_against_measurements": "At this dose the method failed its check. With La, Al and Y, mean shifts from the blank were 0.165 V off, where predicting no shift gives 0.166, though the three came out in the measured order. From the stack with no layer, which wasn't the check's zero, they were 0.05 V off. The measured values were interpolated or scaled from other doses, and the other elements and quantities are unchecked at this one. Measured with Mg alone, in other stacks: −0.2 V (Ritzenthaler et al., ICICDT 2015) and −0.5 V (Sato et al., VLSI Symposium 2008), both at unknown doses. No measured shift was compared for V.", "limits": "There is no silicon channel, gate metal or fixed charge, and the layer was put at the interface by hand. The potentials have no explicit long-range electrostatics. PET-MAD's energies favour large dipoles more than r²SCAN's do, so it probably exaggerates differences between layers. The slab's free faces can set its gap. The melt's height is fixed by an assumed volume for each oxide, which the added thickness mostly repeats.", "note": "This is one small glass. Its step scatters from glass to glass by 0.6 to 1.2 V, depending on the layer, so only the mean of many is a prediction. A state's shares are as the DFT code divides it among the atoms, and another division would give other shares.", "zero_of_the_shifts": "The blank only adds HfO₂ to HfO₂, which should shift nothing, yet its vacuum step lies 0.21 ± 0.05 V from that of the stack with no layer, for an unknown cause. So the zero of these shifts is unsure by about that much, and those from the blank were mostly more negative than the measured ones. This layer's mean shift is negative from the blank and positive from the stack with no layer, so the calculation doesn't show which way it moves a threshold.", "threshold_shift_of_all_cells_V": {"mean": -0.188, "standard_error": 0.069, "cells": 125, "mean_from_the_stack_with_no_layer": 0.022}, "r2SCAN": {"vacuum_step_hafnia_less_silica_eV": -0.65, "slab_gap_eV": 2.044, "highest_filled_state_shares": {"Si": 0.0, "O": 0.95, "Hf": 0.04, "Mg": 0.0, "V": 0.0}, "lowest_empty_state_shares": {"Si": 0.01, "O": 0.26, "Hf": 0.01, "Mg": 0.02, "V": 0.71}, "threshold_shift_V": -0.511, "largest_force_left_eV_per_angstrom": 0.068, "dopants": {"Mg": {"effective_coordination_number": 3.46, "oxygen_bond_angstrom": 1.955, "share_of_its_oxygens_on_Si": 0.25, "share_of_its_oxygens_on_Hf": 0.62}, "V": {"effective_coordination_number": 3.49, "oxygen_bond_angstrom": 1.708, "share_of_its_oxygens_on_Si": 0.22, "share_of_its_oxygens_on_Hf": 0.56}}, "Si_O_Si_bridges": 45, "oxygens_on_one_Si": 6, "O_O_bonds": 0}, "structure_from_the_learned_potentials": {"cell_angstrom": [10.5, 10.5, 28.0], "elements": "Si Si O O Si O O Si O Si Si Si O O O O Si Si O O O O Si O O O O O Si O Si O O O O O Si O Si O Si O O O O O O O O O Si O Si Si Si Si O Si O O O O O Si Si O O O O O O Si O Hf O Hf O O O O O O O O O Hf O Hf Hf O O O O O O Hf Hf O Hf Hf O O O O O O Hf Hf O Hf Hf Hf O O Hf O Hf O O Hf O Hf O O Hf Hf O Hf O O O O O O Hf O O O O Hf O Hf O O Mg O O O O O Mg V O V O", "tags": "01100001000110100010110101011010010101101011100000010111000111101101010122212111112121121221121211112112222111212221222222221211222111221122111111111111111", "positions_angstrom": [[4.136, 7.156, 6.405], [7.479, 10.294, 12.344], [7.616, 2.6, 10.978], [8.192, 3.64, 8.724], [0.783, 10.255, 6.057], [3.46, 0.611, 9.09], [5.888, 6.121, 8.624], [4.025, 6.416, 11.685], [10.328, 5.417, 8.002], [1.398, 2.364, 6.551], [1.23, 7.497, 5.976], [8.163, 5.516, 12.235], [8.499, 9.479, 11.355], [1.045, 3.868, 6.127], [2.561, 2.87, 10.154], [9.166, 0.664, 8.923], [3.33, 0.616, 7.482], [4.938, 7.411, 9.021], [7.258, 4.252, 12.836], [4.761, 0.127, 6.943], [5.601, 2.259, 12.829], [4.598, 5.926, 16.998], [5.347, 4.935, 7.602], [3.48, 0.858, 11.651], [4.253, 4.158, 8.511], [7.257, 9.24, 13.632], [7.31, 9.97, 7.158], [1.118, 6.289, 10.088], [9.03, 7.959, 11.002], [4.71, 5.647, 6.286], [8.734, 3.471, 10.213], [0.608, 2.029, 7.932], [0.932, 1.259, 5.422], [1.113, 0.643, 10.195], [3.703, 7.352, 7.964], [4.026, 4.901, 11.086], [5.804, 9.42, 7.227], [5.058, 2.469, 10.373], [1.513, 5.339, 14.389], [8.168, 1.87, 6.777], [0.011, 1.466, 9.323], [9.794, 10.191, 6.654], [7.952, 1.232, 13.027], [6.074, 0.089, 11.54], [5.111, 6.578, 12.908], [0.265, 6.257, 5.533], [1.03, 7.616, 7.606], [5.348, 8.243, 6.159], [2.071, 10.156, 7.076], [5.714, 8.797, 8.73], [7.937, 3.423, 7.15], [10.139, 2.708, 10.259], [8.584, 0.428, 7.401], [2.617, 1.238, 10.314], [3.988, 3.658, 10.028], [1.082, 6.579, 11.716], [6.418, 3.913, 6.973], [10.377, 4.962, 6.44], [2.784, 7.264, 5.549], [4.572, 7.426, 10.556], [10.387, 7.688, 11.883], [9.014, 4.837, 11.029], [5.781, 3.852, 15.572], [0.256, 6.779, 8.771], [5.031, 1.362, 11.594], [7.785, 6.953, 11.473], [2.973, 2.084, 6.853], [9.506, 7.66, 9.445], [0.846, 8.879, 5.206], [1.856, 1.978, 17.046], [8.918, 4.305, 6.195], [7.157, 2.646, 12.531], [3.554, 0.33, 22.73], [10.174, 7.328, 21.266], [6.04, 2.078, 20.966], [8.637, 5.596, 18.64], [6.038, 5.577, 20.973], [9.923, 0.3, 19.181], [8.421, 3.657, 15.446], [9.953, 3.75, 19.106], [2.177, 7.128, 18.358], [2.199, 0.318, 18.979], [0.789, 9.076, 20.974], [8.801, 6.061, 13.576], [0.786, 5.579, 20.979], [0.516, 7.608, 17.052], [7.378, 0.321, 18.962], [2.261, 2.079, 22.358], [3.194, 8.997, 18.619], [8.802, 3.827, 22.735], [8.763, 2.083, 20.77], [0.544, 4.233, 15.21], [9.194, 7.455, 15.95], [3.516, 2.085, 20.774], [7.554, 5.602, 16.769], [10.174, 3.828, 21.263], [3.376, 2.136, 18.549], [5.998, 7.311, 15.246], [9.267, 5.574, 15.399], [8.493, 2.052, 18.687], [6.039, 9.077, 20.971], [0.873, 5.422, 12.845], [2.2, 4.079, 18.29], [3.514, 9.076, 20.777], [3.552, 3.828, 22.732], [8.76, 5.577, 20.778], [2.26, 5.577, 22.363], [0.74, 0.389, 17.604], [1.788, 9.217, 17.038], [8.53, 9.124, 18.636], [2.26, 9.076, 22.361], [0.588, 3.577, 17.229], [8.803, 0.33, 22.725], [8.801, 7.328, 22.736], [7.509, 9.076, 22.359], [9.944, 7.509, 18.958], [10.177, 0.328, 21.258], [6.361, 3.827, 22.784], [3.511, 5.577, 20.776], [7.511, 2.079, 22.355], [3.551, 7.327, 22.731], [4.927, 0.328, 21.26], [6.364, 0.33, 22.784], [1.111, 3.826, 22.79], [3.533, 5.541, 18.651], [7.509, 5.576, 22.361], [9.775, 9.518, 16.983], [5.83, 0.332, 17.557], [1.114, 0.329, 22.784], [1.111, 7.33, 22.794], [6.361, 7.328, 22.787], [9.852, 1.958, 17.196], [4.684, 0.318, 19.189], [7.408, 7.312, 18.773], [4.923, 3.828, 21.259], [8.763, 9.074, 20.776], [7.507, 3.861, 18.457], [4.651, 9.078, 17.23], [0.789, 2.08, 20.971], [4.924, 7.326, 21.26], [4.688, 7.352, 19.14], [5.913, 7.431, 17.396], [10.218, 5.517, 17.329], [4.575, 3.804, 19.157], [4.702, 5.396, 15.094], [3.045, 5.04, 14.361], [4.51, 1.691, 17.055], [2.597, 7.053, 12.071], [1.023, 6.654, 15.266], [7.133, 9.206, 16.96], [8.376, 9.075, 15.469], [5.738, 8.072, 13.764], [7.155, 1.908, 16.998], [7.104, 3.663, 16.501], [4.528, 9.059, 13.897]]}, "structure_after_r2SCAN": {"cell_angstrom": [10.5, 10.5, 28.0], "elements": "Si Si O O Si O O Si O Si Si Si O O O O Si Si O O O O Si O O O O O Si O Si O O O O O Si O Si O Si O O O O O O O O O Si O Si Si Si Si O Si O O O O O Si Si O O O O O O Si O Hf O Hf O O O O O O O O O Hf O Hf Hf O O O O O O Hf Hf O Hf Hf O O O O O O Hf Hf O Hf Hf Hf O O Hf O Hf O O Hf O Hf O O Hf Hf O Hf O O O O O O Hf O O O O Hf O Hf O O Mg O O O O O Mg V O V O", "tags": "01100001000110100010110101011010010101101011100000010111000111101101010122212111112121121221121211112112222111212221222222221211222111221122111111111111111", "positions_angstrom": [[4.136, 7.156, 6.405], [7.475, 10.312, 12.315], [7.621, 2.607, 10.968], [8.192, 3.64, 8.724], [0.783, 10.255, 6.057], [3.46, 0.611, 9.09], [5.888, 6.121, 8.624], [3.997, 6.421, 11.68], [10.328, 5.417, 8.002], [1.398, 2.364, 6.551], [1.23, 7.497, 5.976], [8.146, 5.538, 12.199], [8.494, 9.501, 11.321], [1.045, 3.868, 6.127], [2.551, 2.864, 10.136], [9.166, 0.664, 8.923], [3.33, 0.616, 7.482], [4.938, 7.411, 9.021], [7.241, 4.273, 12.799], [4.761, 0.127, 6.943], [5.605, 2.264, 12.827], [4.567, 5.959, 16.944], [5.347, 4.935, 7.602], [3.475, 0.869, 11.65], [4.253, 4.158, 8.511], [7.236, 9.253, 13.586], [7.31, 9.97, 7.158], [1.122, 6.298, 10.076], [9.02, 7.977, 10.974], [4.71, 5.647, 6.286], [8.74, 3.478, 10.209], [0.608, 2.029, 7.932], [0.932, 1.259, 5.422], [1.109, 0.638, 10.191], [3.703, 7.352, 7.964], [3.976, 4.911, 11.076], [5.804, 9.42, 7.227], [5.049, 2.492, 10.381], [1.483, 5.362, 14.35], [8.168, 1.87, 6.777], [0.01, 1.468, 9.325], [9.794, 10.191, 6.654], [7.949, 1.245, 13.008], [6.071, 0.112, 11.511], [5.099, 6.562, 12.888], [0.265, 6.257, 5.533], [1.03, 7.616, 7.606], [5.348, 8.243, 6.159], [2.071, 10.156, 7.076], [5.714, 8.797, 8.73], [7.937, 3.423, 7.15], [10.142, 2.713, 10.256], [8.584, 0.428, 7.401], [2.611, 1.235, 10.312], [3.968, 3.665, 10.026], [1.072, 6.6, 11.698], [6.418, 3.913, 6.973], [10.377, 4.962, 6.44], [2.784, 7.264, 5.549], [4.56, 7.427, 10.551], [10.378, 7.71, 11.851], [9.008, 4.856, 11.003], [5.772, 3.893, 15.491], [0.256, 6.779, 8.771], [5.022, 1.377, 11.594], [7.77, 6.973, 11.425], [2.973, 2.084, 6.853], [9.504, 7.667, 9.421], [0.846, 8.879, 5.206], [1.808, 2.02, 17.01], [8.918, 4.305, 6.195], [7.158, 2.66, 12.52], [3.493, 0.372, 22.672], [10.113, 7.37, 21.209], [5.979, 2.121, 20.909], [8.591, 5.636, 18.587], [5.977, 5.62, 20.916], [9.868, 0.339, 19.126], [8.426, 3.687, 15.423], [9.896, 3.793, 19.044], [2.128, 7.158, 18.29], [2.15, 0.351, 18.929], [0.728, 9.118, 20.916], [8.782, 6.099, 13.529], [0.726, 5.621, 20.922], [0.471, 7.649, 17.002], [7.322, 0.36, 18.902], [2.2, 2.121, 22.301], [3.141, 9.033, 18.562], [8.742, 3.869, 22.677], [8.703, 2.126, 20.713], [0.527, 4.256, 15.163], [9.149, 7.493, 15.901], [3.456, 2.128, 20.717], [7.521, 5.637, 16.708], [10.113, 3.87, 21.206], [3.333, 2.18, 18.484], [5.958, 7.362, 15.201], [9.236, 5.612, 15.357], [8.446, 2.085, 18.629], [5.978, 9.119, 20.914], [0.856, 5.426, 12.798], [2.151, 4.13, 18.223], [3.454, 9.118, 20.72], [3.491, 3.87, 22.675], [8.7, 5.619, 20.72], [2.199, 5.619, 22.306], [0.702, 0.425, 17.558], [1.745, 9.25, 16.987], [8.478, 9.166, 18.591], [2.199, 9.119, 22.304], [0.536, 3.611, 17.179], [8.742, 0.373, 22.667], [8.74, 7.37, 22.679], [7.448, 9.119, 22.302], [9.894, 7.55, 18.895], [10.116, 0.371, 21.2], [6.301, 3.869, 22.727], [3.45, 5.619, 20.719], [7.45, 2.121, 22.297], [3.49, 7.369, 22.674], [4.866, 0.371, 21.202], [6.303, 0.372, 22.727], [1.05, 3.869, 22.733], [3.485, 5.576, 18.597], [7.448, 5.619, 22.304], [9.727, 9.559, 16.938], [5.774, 0.371, 17.5], [1.053, 0.371, 22.727], [1.05, 7.372, 22.736], [6.3, 7.371, 22.729], [9.805, 1.989, 17.145], [4.631, 0.367, 19.123], [7.361, 7.345, 18.723], [4.862, 3.87, 21.202], [8.702, 9.116, 20.719], [7.456, 3.898, 18.397], [4.596, 9.118, 17.17], [0.728, 2.122, 20.914], [4.863, 7.368, 21.203], [4.633, 7.397, 19.081], [5.859, 7.475, 17.359], [10.181, 5.558, 17.276], [4.526, 3.844, 19.094], [4.686, 5.44, 15.049], [3.02, 5.087, 14.315], [4.466, 1.736, 16.987], [2.58, 7.09, 12.06], [0.973, 6.683, 15.201], [7.084, 9.236, 16.912], [8.344, 9.125, 15.447], [5.714, 8.085, 13.705], [7.112, 1.951, 16.939], [7.076, 3.703, 16.453], [4.495, 9.067, 13.808]]}, "run_times": ["melt and quench of 2 cells with the learned potential PET-MAD, 64 runs (155 atoms): 1,816 to 5,618 s each on 4 vCPUs (AMD EPYC, Intel Xeon).", "r²SCAN relaxation, 128 runs (155 atoms): 90 to 798 s each on 16 vCPUs (AMD EPYC, Intel Xeon).", "HSE06 single point, 4 runs (155 atoms): 434 to 780 s each on 16 vCPUs (AMD EPYC)."]}